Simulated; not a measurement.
{"formula": "CsLuGeS3", "space_group": "P2_1/m", "property": "refractive index and optical absorption", "method": {"name": "r²SCAN+rVV10 by independent particles, moved to HSE06's gap, without excitons, local fields, phonons or spin–orbit coupling", "program": "dft", "known_error": "In our tests on 54 crystals with direct gaps over 1.2 eV, it missed the refractive index measured below the gap by 3% on average, while Abbe numbers were about a quarter too high, and absorption near the edge was often only half the measured."}, "notes": ["The onsets share the error of HSE06's gap. In our tests on 150 semiconductors to which it gave 1 to 4 eV, HSE06 missed the measured gap by 0.3 eV on average, and was up to about 1 eV too narrow in ionic ones.", "The remaining notes are on the crystal's structure and ground state.", "The gap in r²SCAN+rVV10 is typically 20 to 30% too narrow, by our tests."], "caution": "Some of these results are doubtful; see the notes after them.", "values": {"refractive_index_at_long_wavelengths": 2.45, "electronic_permittivity": 5.99, "refractive_index_at_589_nm": 2.74, "refractive_index_at_589_nm_by_polarisation": {"at 8° from c": 2.37, "nearly perpendicular to the bc plane": 2.68, "along b": 3.16}, "birefringence_at_long_wavelengths": 0.397, "birefringence_at_589_nm": 0.785, "abbe_number": null, "onset_of_direct_absorption_at_1_per_μm_eV": 1.89, "onset_above_band_gap_eV": 0.13, "onset_of_direct_absorption_at_10_per_μm_eV": 2.64, "direct_absorption_at_589_nm_per_μm": 3.8, "efficiency_of_an_ideal_solar_cell_0.5_μm_thick_by_direct_absorption_percent": 22.0}, "structure": {"cell": {"a": 8.724, "b": 3.844, "c": 10.956, "beta": 112.99}, "sites": [["Cs", "2e", 0.2292, 0.25, 0.2728], ["Lu", "2e", 0.6294, 0.25, 0.1535], ["Ge", "2e", 0.1322, 0.25, 0.5611], ["S", "2e", 0.1331, 0.25, 0.7717], ["S", "2e", 0.597, 0.25, 0.9041], ["S", "2e", 0.6744, 0.25, 0.4127]], "relaxed_in": "r²SCAN+rVV10", "starting_structure": "a calculated one from the Open Quantum Materials Database"}, "ground_state": {"method": "r²SCAN+rVV10", "program": "dft", "energy_above_hull_meV_per_atom": 35, "magnetic_order": "none"}, "notes_on_the_results": {"notes": ["Every transition is moved up by 0.39 eV, which makes the least direct gap 1.86 eV, as in HSE06. The band gap in HSE06 is 1.76 eV, and without phonons nothing is absorbed between the two.", "The transition across r²SCAN+rVV10's least direct gap, at Γ, is weak: its Kane energy 2|p|²/m is 0.41 eV, as a mean over polarisations. The first transition at that point whose mean Kane energy is 1 eV or more lies 1.27 eV higher.", "Some polarisation reaches 1 per μm at 1.86 eV, and at 2.92 eV all of them do, a spread of 1.06 eV. The first polarisation lies at 33° from a and the last along c, 81° apart.", "Up to 9 eV, the mean ε₂, smoothed by 0.1 eV, has peaks of 0.86 at 2.1 eV, 5.9 at 2.8 eV, 7.8 at 4.4 eV and 7.5 at 7.2 eV.", "Light of 589 nm lies above the direct gap, so the index there is the real part of a complex one, which we haven't tested and which can change fast with the wavelength. The mean index rises by 0.3470 from 656 to 486 nm, for an Abbe number of 5.0, which doesn't count, since the crystal absorbs at or near those wavelengths.", "Sunlight (AM1.5G) offers 20.8 mA/cm² above the band gap of 1.76 eV, of which a film 500 nm thick on a mirror, with no reflection at its front, absorbs 16.5 by direct transitions. With only the radiative loss of a perfect absorber with that gap, a film's efficiency would be 22.0%."]}, "run_times": {"this_property": ["HSE06 single point with band energies (12 atoms, 48 k-points, bands at 3 k-points): 23 s on 16 vCPUs (AMD EPYC).", "r²SCAN+rVV10 single point with independent-particle optics (12 atoms, 60 k-points, 30-point k-mesh for the optics, 137 bands, k·p interpolation between the k-points): 58 s on 4 vCPUs (Intel Xeon).", "r²SCAN+rVV10 single point with independent-particle optics (12 atoms, 60 k-points, 1 k-point for the optics, 29 empty bands): 33 s on 4 vCPUs (Intel Xeon).", "Together these used 12 vCPU-minutes."]}}